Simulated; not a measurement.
{"formula": "Sc3Pd2", "space_group": "P4/mmm", "property": "orbital make-up of the electronic states", "method": {"name": "r²SCAN, with Löwdin's projections of the states", "program": "our DFT code", "known_error": "In our tests on 61 crystals, our DFT code and VASP agreed within 0.05 eV on a centre and 1 point on a share nine times in ten, but another choice of orbitals often changes a share by 10 to 60% of itself, and typically moves a centre by 0.1 eV, or by 0.3 for an early metal's d and 0.7 for a metal's p."}, "notes": ["Our DFT code projects the states on free atoms' orbitals, made orthogonal by Löwdin's method, and our own script averages over energy, so counts and shares are approximate.", "A shell's centre is the mean energy of the middle 80% of its filled states, over all its element's atoms, and its marks are the means around their 10% and 90% points. Its count includes its share of the bonds, so a formally empty shell has one too.", "Energies are from the Fermi level, and states are counted down to −12 eV, or −17 for Sc 3d. A shell may have gaps between its marks, so its centre is a mean and needn't be a level. Weight in a distant band can pull a mark far out, and the centre too.", "Densities of states are of both spins, and are converged to about 5%, except beside narrow peaks and in dips. Those at the Fermi level are averaged over about 0.1 eV, so beside a steep edge they take in its tail.", "The rest of the states lies in shells that aren't named, such as most elements' outer s, or in no orbital, as between the atoms. Most metals' empty p shells aren't projected on, so their neighbours' counts and shares take in part of that weight.", "The d shell of Sc is wide enough to take in part of the neighbours' states, so its weight in the filled states and at the Fermi level can be too high.", "The remaining notes are on the crystal's structure and ground state.", "r²SCAN can give a metal moments that are too large, or that the real one lacks, and can choose the wrong order."], "values": {"filled_shells": {"Sc 3d": {"electrons_per_atom": 1.8, "centre_eV": -1.84, "lower_mark_eV": -4.3, "upper_mark_eV": -0.2}, "Pd 4d": {"electrons_per_atom": 9.3, "centre_eV": -3.7, "lower_mark_eV": -4.5, "upper_mark_eV": -2.6}}, "states_at_the_fermi_level_per_eV_per_atom": 0.66, "mean_states_per_eV_per_atom_in_ranges_from_the_fermi_level": {"−1.5 to 0 eV": 0.63, "−0.3 to 0 eV": 0.66, "0 to 0.3 eV": 0.67, "0 to 1.5 eV": 1.2}, "shares_at_the_fermi_level_percent": {"Sc 3d": 66, "Pd 4d": 11, "the rest": 23}, "states_at_the_fermi_level_per_eV_per_atom_of_its_element": {"Sc 3d": 0.73, "Pd 4d": 0.18}}, "structure": {"cell": {"a": 3.302, "c": 17.754}, "sites": [["Sc", "1a", 0, 0, 0], ["Sc", "1d", 0.5, 0.5, 0.5], ["Sc", "2g", 0, 0, 0.1854], ["Sc", "2g", 0, 0, 0.369], ["Pd", "2h", 0.5, 0.5, 0.0937], ["Pd", "2h", 0.5, 0.5, 0.2788]], "relaxed_in": "r²SCAN", "starting_structure": "a calculated one from the Alexandria database"}, "ground_state": {"method": "r²SCAN", "program": "our DFT code", "energy_above_hull_meV_per_atom": 49, "magnetic_order": "antiferromagnetic"}, "notes_on_the_results": {"notes": ["Within 1.5 eV of the Fermi level the density of states, per eV and atom and averaged over about 0.1 eV, is highest (1.83) at +1.10 eV. Within 1.5 eV of the Fermi level it is lowest (0.39) at the lower end of that range."]}, "run_times": {"this_property": ["Our DFT code, r²SCAN single point with density of states (20 atoms, 363 k-points, 1,200-point k-mesh for the density of states, spin-polarised): 2.0 min on 16 vCPUs (AMD EPYC)."]}}